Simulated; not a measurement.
{"formula": "C20H18N4", "space_group": "P-1", "property": "Bader charges", "method": {"name": "r²SCAN+rVV10, with Bader's analysis of the density", "program": "our DFT code", "known_error": "In our tests on over 100 crystals, our DFT code's and VASP's mean charges of an element differed by 0.01 e in the median, and by about 0.3 e at most, in perchlorates, where our DFT code's match a calculation with all the electrons."}, "notes": ["Sites are numbered by element in the order of the structure's list, and are given only where an element's atoms differ by 0.05 e or more.", "A Bader charge is not an oxidation state: in a salt it's usually smaller, and in an alloy it also counts how the atoms share the space.", "Our own script averages the atoms' charges, and gives any maximum of the density on a bond between two like atoms of a non-metal or metalloid to those atoms.", "The remaining notes are on the crystal's structure and ground state.", "In a crystal of molecules, the gap in r²SCAN+rVV10 was typically 35 to 45% narrower than by G₀W₀ in our tests."], "values": {"mean_charges_e": {"C": 0.2, "H": 0.06, "N": -1.3}, "charges_of_unlike_sites_e": {"C1": 0.53, "C2": -0.02, "C3": 0.75, "C4": -0.03, "C5": -0.05, "C6": -0.05, "C7": 0.57, "C8": 0.4, "C9": -0.04, "C10": -0.03}, "mean_basin_volumes_Å3": {"C": 10.2, "H": 6.3, "N": 16.1}}, "structure": {"cell": {"a": 5.779, "b": 8.082, "c": 8.648, "alpha": 95.09, "beta": 89.78, "gamma": 105.38}, "sites": [["C", "2i", -0.0059, 0.1906, 0.1258], ["C", "2i", 0.0517, 0.5296, 0.7878], ["C", "2i", 0.0374, 0.6423, 0.2993], ["C", "2i", 0.077, 0.3466, 0.2142], ["C", "2i", 0.1262, 0.2415, 0.6905], ["C", "2i", 0.2626, 0.5732, 0.878], ["C", "2i", 0.3316, 0.7339, 0.9623], ["C", "2i", 0.3636, 0.8401, 0.4313], ["C", "2i", 0.4078, 0.9871, 0.3496], ["C", "2i", 0.4599, 0.8553, 0.5815], ["H", "2i", 0.0624, 0.133, 0.6034], ["H", "2i", 0.0937, 0.0937, 0.123], ["H", "2i", 0.1404, 0.1899, 0.8018], ["H", "2i", 0.2399, 0.3742, 0.2842], ["H", "2i", 0.3068, 0.3135, 0.6616], ["H", "2i", 0.3728, 0.4843, 0.8838], ["H", "2i", 0.3426, 0.9754, 0.2305], ["H", "2i", 0.427, 0.7412, 0.644], ["H", "2i", 0.4951, 0.7709, 0.0335], ["N", "2i", 0.2067, 0.8509, 0.9627], ["N", "2i", 0.2478, 0.6769, 0.3614]], "relaxed_in": "r²SCAN+rVV10", "starting_structure": "a measured one from the Crystallography Open Database"}, "ground_state": {"method": "r²SCAN+rVV10", "program": "our DFT code", "energy_above_hull_meV_per_atom": 205, "magnetic_order": "none"}, "run_times": {"this_property": ["Our DFT code, r²SCAN+rVV10 single point with Bader charges (42 atoms, 112 k-points): 19 s on 16 vCPUs (AMD EPYC)."]}}